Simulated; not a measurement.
{"formula": "TaV4Ru5", "space_group": "P4/mmm", "property": "magnetocrystalline anisotropy and orbital moments", "method": {"name": "r²SCAN with spin–orbit coupling, in the projected form, by second variation, summed by tetrahedra", "program": "dft", "known_error": "On 20 ferromagnetic metals in our tests, given their measured structures and orders, it had the measured easy direction for 16 and the anisotropy constant within a factor of two for 10, but another order can reverse its sign. r²SCAN has no unique form for spins that can tilt. On 60 random magnets with small cells, in the DFT code but with smearing, older PAW data and coarser k-meshes, the spin–orbit part in its multicollinear form, which we trust less, differed from the projected form's by a median of 21%, and had the other sign for 6. In the projected form, second variation came within 10% of self-consistent runs for 56 of the 58 of those that had both."}, "notes": ["With so heavy an element, second variation can be a third off a self-consistent result.", "The anisotropy is for 0 K, and includes the dipolar energy. We haven't tested the orbital moments against measurements.", "An element's sites are numbered as they come in the structure.", "The remaining notes are on the crystal's structure and ground state.", "r²SCAN can give a metal moments that are too large, or that the real one lacks, and can choose the wrong order."], "caution": "The crystal's structure or ground state is in some doubt; see the notes after the results.", "values": {"anisotropy_constant_MJ_per_m3": 0.061, "anisotropy_energy_meV_per_magnetic_atom": 0.026, "easy_axis": "c", "direction_is_clear_of_the_k_point_error": true, "spin_magnetisation_T": 0.13, "orbital_moments_μB": {"spins along c": {"V1": -0.004, "V2": 0.002, "Ru1": 0.008, "Ru2": 0.007, "Ru3": 0.008}, "spins along a": {"V1": -0.001, "V2": -0.003, "Ru1": 0.008, "Ru2": 0.009, "Ru3": 0.008}}}, "structure": {"cell": {"a": 2.953, "c": 15.914}, "sites": [["Ta", "1a", 0, 0, 0], ["V", "2g", 0, 0, 0.2095], ["V", "2g", 0, 0, 0.4039], ["Ru", "1d", 0.5, 0.5, 0.5], ["Ru", "2h", 0.5, 0.5, 0.1244], ["Ru", "2h", 0.5, 0.5, 0.3103]], "relaxed_in": "r²SCAN", "starting_structure": "a calculated one from the Alexandria database"}, "ground_state": {"method": "r²SCAN", "program": "dft", "energy_above_hull_meV_per_atom": 46, "magnetic_order": "ferromagnetic", "kind_of_order_is_decided_in_this_method": false}, "notes_on_the_results": {"notes": ["Spin–orbit coupling is added to the collinear state by second variation. In r²SCAN the spin moments within atomic spheres are V1 0.31, V2 0.63, Ru1 −0.08, Ru2 −0.09, Ru3 −0.11 μB. The magnetic atoms are taken to be those of V2.", "The easy axis is c. Spins at right angles to it, along a, cost 0.0263 meV per magnetic atom more, so K = 0.061 MJ/m³, to within about 0.024 from the k-points and how they are summed.", "In meV per magnetic atom, the energy along a less that along c is made of +0.0305 from spin–orbit coupling in second variation with smearing, −0.0014 from removing the smearing and −0.0028 from the dipolar fields between the atoms (without a sample's shape). Half the change in each element's spin–orbit energy is Ta −0.0017, V −0.0119, Ru +0.0456. That splits what two elements cause together equally between them, and would add up to the first part if second order were exact.", "Orbital moments are means over a site's atoms, projected on orthogonalised (Löwdin) atomic orbitals, in second variation, and positive where parallel to the atom's spin.", "The anisotropy field 2|K|/M would be 1.15 T and the hardness 2.08, but no field, magnetic hardness or energy product is given as a value where μ₀M is under 0.2 T.", "The dipolar part is summed over the spin density of the run without spin–orbit coupling. It leaves out each atom's field on itself, taking an atom to be all the points that lie nearest to it.", "In its projected form, r²SCAN sees the spin density only along the direction that is being tested, so a tilt of the spins away from that direction has no exchange field.", "The finest k-mesh has 4,056 points. The directions' energies are summed on it by tetrahedra, which have no smearing but converge more slowly with the k-mesh. The density, the spin and orbital moments and the elements' shares have a Gaussian smearing of 0.1 eV. The PAW data and the cutoff, of 495 eV, are the defaults of the DFT code.", "The remaining notes are on the crystal's structure and ground state.", "The magnetic order is undecided, since the lowest states are too close to rank with confidence."]}, "run_times": {"this_property": ["r²SCAN single point (10 atoms, 507 k-points, spin-polarised): 20 s on 4 vCPUs (Intel Xeon).", "NumPy and SciPy, dipolar sum over the spin density: 3 s on 4 vCPUs (Intel Xeon).", "r²SCAN single point with force-theorem magnetic anisotropy, continued from the converged state (10 atoms, 507 k-points, 4,056-point k-mesh for the non-self-consistent bands, spin-polarised): 3.5 min on 4 vCPUs (Intel Xeon).", "Together these used 16 vCPU-minutes."]}}